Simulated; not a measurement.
{"formula": "C2H6Cl4STe", "space_group": "P2_1/c", "property": "orbital make-up of the electronic states", "method": {"name": "r²SCAN+rVV10, with Löwdin's projections of the states", "program": "our DFT code", "known_error": "In our tests on 61 crystals, our DFT code and VASP agreed within 0.05 eV on a centre and 1 point on a share nine times in ten, but another choice of orbitals often changes a share by 10 to 60% of itself, and typically moves a centre by 0.1 eV, or by 0.3 for an early metal's d and 0.7 for a metal's p."}, "notes": ["Our DFT code projects the states on free atoms' orbitals, made orthogonal by Löwdin's method, and our own script averages over energy, so counts and shares are approximate.", "A shell's centre is the mean energy of the middle 80% of its filled states, over all its element's atoms, and its marks are the means around their 10% and 90% points. Its count includes its share of the bonds, so a formally empty shell has one too.", "Energies are from the valence-band top, and states are counted down to −12 eV, or −17 for C 2p, Te 5s, Te 5p, S 3p and Cl 3p. A shell may have gaps between its marks, so its centre is a mean and needn't be a level. Weight in a distant band can pull a mark far out, and the centre too.", "The shares of the highest filled and the lowest empty state are means over any states that are degenerate with them. Those within 0.3 eV can differ, since a flatter band nearby can outweigh that state.", "The rest of the states lies in shells that aren't named, such as most elements' outer s, or in no orbital, as between the atoms.", "These states are calculated without spin–orbit coupling, which would split Te 5p.", "The remaining notes are on the crystal's structure and ground state.", "In a crystal of molecules, the gap in r²SCAN+rVV10 was typically 35 to 45% narrower than by G₀W₀ in our tests.", "With spin–orbit coupling a gap in r²SCAN+rVV10 is usually too narrow, so it needn't be nearer the real one than the gap without."], "values": {"filled_shells": {"C 2p": {"electrons_per_atom": 3.4, "centre_eV": -4.78, "lower_mark_eV": null, "upper_mark_eV": -2.9}, "H 1s": {"electrons_per_atom": 0.6, "centre_eV": -4.92, "lower_mark_eV": -8.5, "upper_mark_eV": -2.6}, "Te 5s": {"electrons_per_atom": 1.9, "centre_eV": -10.89, "lower_mark_eV": -16.2, "upper_mark_eV": -1.3}, "Te 5p": {"electrons_per_atom": 2.7, "centre_eV": null, "lower_mark_eV": null, "upper_mark_eV": -3.4}, "S 3p": {"electrons_per_atom": 4.0, "centre_eV": null, "lower_mark_eV": null, "upper_mark_eV": -0.1}, "Cl 3p": {"electrons_per_atom": 5.4, "centre_eV": -2.21, "lower_mark_eV": -4.8, "upper_mark_eV": -1.2}}, "shares_within_0.3_eV_of_the_valence_band_top_percent": {"Cl 3p": 41, "S 3p": 38, "Te 5s": 9, "H 1s": 5, "Te 5p": 2, "C 2p": 2, "the rest": 1}, "shares_within_0.3_eV_of_the_conduction_band_bottom_percent": {"Te 5p": 55, "Cl 3p": 33, "S 3p": 2, "H 1s": 1, "C 2p": 1, "the rest": 9}, "shares_of_the_highest_filled_state_percent": {"Cl 3p": 51, "S 3p": 28, "Te 5s": 11, "H 1s": 4, "Te 5p": 3, "C 2p": 2, "the rest": 1}, "shares_of_the_lowest_empty_state_percent": {"Te 5p": 58, "Cl 3p": 31, "S 3p": 1, "the rest": 10}}, "structure": {"cell": {"a": 7.213, "b": 12.94, "c": 10.796, "beta": 115.56}, "sites": [["C", "4e", 0.1175, 0.1825, 0.0275], ["C", "4e", 0.1646, 0.1408, 0.2916], ["H", "4e", 0.0242, 0.7226, 0.4893], ["H", "4e", 0.0131, 0.1729, 0.2683], ["H", "4e", 0.1061, 0.1506, 0.931], ["H", "4e", 0.2048, 0.0832, 0.3727], ["H", "4e", 0.2485, 0.2345, 0.0727], ["H", "4e", 0.2803, 0.2014, 0.3206], ["Te", "4e", 0.459, 0.5014, 0.2961], ["S", "4e", 0.1445, 0.0752, 0.1395], ["Cl", "4e", 0.1163, 0.0801, 0.7027], ["Cl", "4e", 0.3308, 0.6341, 0.1279], ["Cl", "4e", 0.3904, 0.6357, 0.4781], ["Cl", "4e", 0.44, 0.6121, 0.8387]], "relaxed_in": "r²SCAN+rVV10", "starting_structure": "a measured one from the Crystallography Open Database"}, "ground_state": {"method": "r²SCAN+rVV10", "program": "our DFT code", "energy_above_hull_meV_per_atom": 0, "magnetic_order": "none"}, "notes_on_the_results": {"notes": ["Part of Te 5p lies far down, among the s bands, which pull its lower mark down to −14.3 eV, and can pull its centre too, which comes out at −5.64 eV, so neither is given as a value.", "Part of S 3p lies far down, among the s bands, which pull its lower mark down to −8.8 eV, and can pull its centre too, which comes out at −3.17 eV, so neither is given as a value.", "Part of C 2p lies far down, among the s bands, which pull its lower mark down to −7.2 eV, so that isn't given as a value."]}, "run_times": {"this_property": ["Our DFT code, r²SCAN+rVV10 single point with density of states (56 atoms, 36 k-points, 240-point k-mesh for the density of states): 2.1 min on 16 vCPUs (Intel Xeon)."]}}